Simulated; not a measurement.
{"formula": "Ce2Te5", "space_group": "Cmcm", "property": "a calculation that gave no result", "of": {"calculation": "a calculation under pressure"}, "method": {"name": "a calculation under pressure, for the crystal as relaxed in r²SCAN+rVV10", "program": "The DFT code for the ground state"}, "notes": ["The remaining notes are on the crystal's structure and ground state.", "r²SCAN leaves the 4f electron of trivalent Ce at the Fermi level, which can make an insulator a metal. A partly filled 4f shell has several states in r²SCAN, and a calculation can end in one that is up to 0.1 eV per atom above the lowest.", "r²SCAN+rVV10 can give a metal moments that are too large, or that the real one lacks, and can choose the wrong order."], "caution": "The crystal's structure or ground state is in some doubt; see the notes after the results.", "structure": {"cell": {"a": 4.444, "b": 44.371, "c": 4.444}, "sites": [["Ce", "4c", 0, 0.0986, 0.25], ["Ce", "4c", 0, 0.3073, 0.25], ["Te", "4c", 0, 0.1737, 0.25], ["Te", "4c", 0, 0.3806, 0.25], ["Te", "4c", 0, 0.542, 0.25], ["Te", "4c", 0, 0.75, 0.25], ["Te", "4c", 0, 0.9581, 0.25]], "relaxed_in": "r²SCAN+rVV10", "starting_structure": "a calculated one from the Materials Project"}, "ground_state": {"method": "r²SCAN+rVV10", "program": "dft", "energy_above_hull_meV_per_atom": 2, "magnetic_order": "ferromagnetic", "kind_of_order_is_decided_in_this_method": false}, "notes_on_the_results": {"notes": ["A strained cell's calculation didn't finish.", "The remaining notes are on the crystal's structure and ground state.", "The magnetic order is undecided, since the lowest states are too close to rank with confidence."]}, "run_times": {"this_calculation": ["r²SCAN+rVV10 relaxation in a fixed cell, with its SCF unconverged, 9 runs (28 atoms, 112 k-points, spin-polarised): 30 to 90 min each on 16 vCPUs, summing to 7.5 h.", "r²SCAN+rVV10 relaxation in a fixed cell, 7 runs (28 atoms, 112 k-points, spin-polarised): from 2.4 h (3 steps) to 4.7 h (6 steps) on 32 vCPUs (Intel Xeon), summing to 24 h.", "r²SCAN+rVV10 relaxation in a fixed cell (28 atoms, 112 k-points, spin-polarised, 5 steps): 58 min on 16 vCPUs (AMD EPYC).", "r²SCAN+rVV10 relaxation in a fixed cell, out of memory (28 atoms, 112 k-points, spin-polarised): 4 s on 32 vCPUs (AMD EPYC).", "Together these used 916 vCPU-hours."]}}